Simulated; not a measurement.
{"formula": "Eu4Ir", "space_group": "I4_1/amd", "property": "magnetic ground state among collinear orders", "method": {"name": "r²SCAN", "program": "dft", "known_error": "On compounds whose moments are Eu's in our tests, it told rightly whether a magnet has a net moment or is an antiferromagnet in 40 of 65, gave a net moment to 25 of the 51 antiferromagnets, and gave moments to all 6 that have no magnetic order. Its competing phases and elements may have used one too. Put on one zero, their energies agreed within 0.13 meV per atom in nine of ten, but about one magnetic run in fifty ended in another state."}, "notes": ["The moments are spins alone, and a site's is that within a sphere whose radius is about 0.4 of its atom's shortest bond.", "The values with spin–orbit coupling rest on a further run, with no atom moved and the spins started along c. All the others leave it out.", "The polarisation is averaged over about 0.1 eV.", "Eu's filled 4f levels lie too high, and can add states of one spin at the Fermi level, so the polarisation may be far too large.", "r²SCAN puts Eu's filled 4f levels too high, which narrows the gap of a compound of divalent Eu or closes it, and its volume can be 5% too small.", "r²SCAN can choose the wrong magnetic order in a metal."], "caution": "Some of these results are doubtful; see the notes after them.", "values": {"magnetic_order": "ferromagnetic", "kind_of_order_is_decided_in_this_method": true, "net_moment_μB_per_formula_unit": 29.29, "magnetisation_T": 1.97, "site_moments_μB": {"Eu": 6.82, "Ir": -0.28}, "spin_polarisation_at_fermi_level_percent": 46, "with_spin_orbit": {"sizes_of_spin_moments_μB": {"Eu": 6.78, "Ir": 0.27}, "net_spin_moment_μB_per_formula_unit": 29.14}, "without_it_on_the_same_k_points": {"sizes_of_spin_moments_μB": {"Eu": 6.83, "Ir": 0.27}, "net_spin_moment_μB_per_formula_unit": 29.31}, "list_of_orders": [{"order": "parallel spins", "energy_meV_per_magnetic_atom": 0}, {"order": "spins opposed in all of the Eu–Eu pairs at 3.46 Å, none at 3.51 Å and none at 3.88 Å", "energy_meV_per_magnetic_atom": 28}, {"order": "spins opposed in half of the Eu–Eu pairs at 3.46 Å, none at 3.51 Å and all at 3.88 Å", "energy_meV_per_magnetic_atom": 44}, {"order": "spins opposed in none of the Eu–Eu pairs at 3.46 Å, all at 3.51 Å and half at 3.88 Å", "energy_meV_per_magnetic_atom": 48}]}, "structure": {"origin_choice": 2, "cell": {"a": 9.083, "c": 8.394}, "sites": [["Eu", "16h", 0, 0.0567, 0.197], ["Ir", "4a", 0, 0.75, 0.125]], "relaxed_in": "r²SCAN", "starting_structure": "a measured one from the Crystallography Open Database"}, "ground_state": {"method": "r²SCAN", "program": "dft", "energy_above_hull_meV_per_atom": 0}, "notes_on_the_results": {"notes": ["By their coarse meshes of k-points, the list's energies can be several meV off.", "Its volume ends 7% smaller than in the measured structure from which it began, which is beyond the usual error.", "The opposed moments on Ir are too small to count in the order's name, and over 0.5 μB they would make it ferrimagnetic.", "This is the lowest state found from ten collinear starts. The list's distances and energies, per Eu, are from rougher runs with fewer k-points, on the structure relaxed from parallel spins. With the two compared states relaxed and with the full k-points, the best other state lies 28 meV per Eu higher. The list leaves out further states, from +50 up.", "Spin–orbit coupling takes the ground state's density of states at the Fermi level from 0.90 to 1.35 per eV per atom. So large a change may come from a sharp peak, and is then unreliable."]}}